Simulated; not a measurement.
{"property": "capture of carriers at a defect's level", "host": "Hf₀.₅Zr₀.₅O₂ in hafnia's polar orthorhombic form, with Hf and Zr in alternate (001) planes", "formula": "HfZrO4", "space_group": "Pc", "defect": "Al on a site of Hf next to Sc on a site of Hf", "symbol": "Al_Hf–Sc_Hf", "level": "(-1/-2)", "series": ["Capture at the levels of Al_Hf–Sc_Hf in Hf₀.₅Zr₀.₅O₂ in hafnia's polar orthorhombic form, with Hf and Zr in alternate (001) planes", "Capture at the (-1/-2) level of Al_Hf in Hf₀.₅Zr₀.₅O₂ in hafnia's polar orthorhombic form, with Hf and Zr in alternate (001) planes, alone and with a neighbouring defect", "Capture at the (-1/-2) level of Sc_Hf in Hf₀.₅Zr₀.₅O₂ in hafnia's polar orthorhombic form, with Hf and Zr in alternate (001) planes, alone and with a neighbouring defect"], "method": "Every value is calculated by DFT, and not measured, in our plane-wave PAW DFT code. Each is under its method's name: the screened hybrid HSE06; DD-r²SCAN, which is r²SCAN with a share of 1/ε∞ = 0.205 of unscreened exact exchange; the middle-range hybrid HISS; or plain r²SCAN, whose gap is too narrow. The cell has 144 sites, on r²SCAN's lattice, with one mean-value k-point and smooth cutoffs centred on 510 eV (HSE06 and HISS) and 540 eV (DD-r²SCAN and r²SCAN). Each charge's start came from a search of many sites, shapes and spins in r²SCAN and HSE06, on an earlier build. HSE06 relaxed those starts. To find two states that a downhill path joins, one charge's structure is then given the other charge and relaxed. Each method relaxed both states at those spins, and followed each along the line through the minima, with closed shells kept unpolarised. Lower electronic states were searched for at both minima's structures, and not at the other points. The points take a looser SCF tolerance than the default, which moved a test's energy by under 0.2 meV. Where the carrier leaves its orbital on the defect, the difference of the two curves is extended as a straight line. Levels have Kumagai and Oba's correction (Phys. Rev. B 89, 195205), and count from that method's own band edges. The ions beyond the cell are added, as a second vibration that a point charge displaces, to the relaxation energies, Huang–Rhys factors, light, barriers and cross-sections. Cross-sections follow Alkauskas, Yan and Van de Walle (Phys. Rev. B 90, 075202), on each method's anharmonic curves. All take HSE06's electron–phonon coupling with the bands within 26 meV of the edge, uncorrected for the cell's charge, and a point charge's Sommerfeld factor at HSE06's harmonic mean mass. That analysis is by our own code. There is no spin–orbit coupling, dispersion term, vibrational entropy or narrowing of the gap by vibrations.", "lab_check": {"result": "This kind missed most of the marks that were set before it was compared with measurements. Only its levels passed. The figures are HSE06's, mostly for Si, Ge and GaN, and no gate oxide or silicon nitride was checked.", "levels": "Passed in HSE06 and DD-r²SCAN, and missed in the other two. 55 of 57 were found, and missed by 0.13 eV on average (10% of the gap), and by up to 0.67. DD-r²SCAN's missed by 0.13, HISS's by 0.18 and r²SCAN's by 0.28. Differences within a host missed by 0.14 eV, which is 90% of their mean size, though those over 0.2 eV had the right sign in 93% of pairs. The only three in oxides (Ga₂O₃ and ZnO) were all about 0.4 eV too shallow (34 to 71% of their depth). HSE06's gaps of GaN and AlN are 8% too narrow, and the other hybrids' 5 to 16% too wide. Oxides' gaps may be further off.", "relaxation_energies": "Missed. 20 were too large by 0.17 eV on average (53% of the measured mean), as an offset and not a factor, and the other hybrids' were larger still. In GaN about 0.07 eV of that comes from how the measured ones are defined. Changes within a host were good to 28%, and those over 0.1 eV had the right sign in 96% of pairs. Ten phonon energies were 37% too low, largely as they leave out the ions beyond the cell.", "light": "Missed. All 16 energies were too low, by 0.45 eV on average (17%; DD-r²SCAN's missed by 12% and HISS's by 11%) and by up to 1.3 in ZnO, though changes over 0.2 eV within a host all had the right sign. Ten widths in GaN were within 11% on average, but their order was unreliable.", "cross_sections": "Missed badly. 30 of 44 got a value. The 16 that release under three times their relaxation energy were off by a median factor of 10, and by up to 10⁵. The other 14 were off by a median factor of about 6,000, and by up to 10¹⁰ or more, nearly all too low, as were all 7 at attractive centres.", "barriers": "Missed. The cross-sections' own had a value for only 11, which missed by 0.02 eV on average, or as much as their size. Of the 16 classical barriers on the curves, 8 were under 0.1 eV, and the rest were 0.12 to 2.3 eV. So a high barrier or a small cross-section here doesn't show that the real capture is slow."}, "known_error": "A random sample, of 69 levels of 25 defects, was repeated in HSE06 in a cell about twice as large, at one k-point. In gaps over 2 eV the levels moved by 0.3% of the gap on average, the relaxation energies by 1.5% of their mean and the barriers by 5% of theirs. In narrower gaps those were 1.3%, 7% and 27%, the last mostly in a few cases. Cross-sections typically moved under twofold, but at worst by over 10⁵ (in Ge). By the later, fuller set of those repeats, about one in nine distances between the minima, and one in seven Huang–Rhys factors, moved by 10% or more. Searching 26 crossings in all coordinates changed their barriers by about 20% of their mean, and lowered 5 by over 0.1 eV. In a small cell, VASP's HSE06 repeated 172 sums of the two relaxation energies to 0.3% of their mean in the wider gaps, and to 0.5% in the narrower. In one more it ended in another electronic state, and was 55% higher. A barrier that rests on an extended curve is rough. Searching 61 defects again, with three times the random moves, found a lower state at 7 of their 183 stable charges (4%).", "definitions": "Q is the mass-weighted distance along the straight line from the higher charge's minimum (x = 0) to the lower's (x = 1). A charge's relaxation energy is its energy at the other's structure above its own minimum. Its phonon energy is from the cell's curvature along Q about that minimum, and its Huang–Rhys factor counts the phonons in its relaxation. A barrier on the curves is the least classical energy at which the two states meet, with the carrier at its band's edge. Tunnelling or a crossing off the line can make a real activation energy far lower, and a repulsive centre's field adds to it. Marcus's is (released − λ)²/4λ, for the mean relaxation energy λ, where the two are within twofold. A capture is inverted if it releases more than the final charge's relaxation energy. Light's energies are vertical ones, between the level and that band's edge. They're given where they lie in the gap and both charges keep the carrier on the defect, and don't show that it glows. A width is at half height, for a Gaussian. It takes one vibration along the line for all those in the cell, and so is narrower than they would give wherever soft and stiff ones both take part. A cross-section is for direct capture by many phonons alone, into one final structure, and is the coefficient over √(3kT/m), with the density-of-states mass. It leaves out capture through excited or hydrogen-like states, other vibrations, Auger capture and light, so a real one can be far larger. The carrier is taken to be in its band, though many oxides trap holes by themselves. A host's atom between the sites, with an empty site beside it, has sometimes just swung aside by about 1 Å, with its bonds whole. A small v is a vacancy.", "notes_with_values_in_HSE06_unless_they_name_another_method": ["In this host HSE06 traps a hole with no defect, about 0.35 eV from its band's edge. So a defect binds one only by as much as its level is deeper than that.", "Some of these results are doubtful; see the notes after them."], "band_gap_eV": {"HSE06": 5.62, "DD-r²SCAN": 6.33, "HISS": 6.49, "r²SCAN": 4.47}, "level_above_valence_band_eV": {"HSE06": 1.34, "DD-r²SCAN": 1.76, "HISS": 1.91, "r²SCAN": 0.66}, "distance_between_the_minima_u½Å": {"HSE06": 3.03, "DD-r²SCAN": 3.1, "HISS": 3.16, "r²SCAN": 2.63}, "longest_move_of_an_atom_Å": {"HSE06": 0.23, "DD-r²SCAN": 0.22, "HISS": 0.23, "r²SCAN": 0.2}, "part_of_each_relaxation_energy_from_ions_beyond_the_cell_eV": 0.29, "states": [{"charge": -1, "net_spin_μB": 1, "structure_in_HSE06": "One Al lies 0.34 Å from a 7-fold site of Hf, with 6 O at 1.91 to 2.01 Å. One Sc lies on a 7-fold site of Hf, with 7 O at 2.04 to 2.57 Å. Those two atoms are 4.02 Å apart.", "relaxation_is_a_rough_one_from_an_extended_curve_in": "r²SCAN", "relaxation_energy_eV": {"HSE06": 1.29, "DD-r²SCAN": 1.42, "HISS": 1.63, "r²SCAN": 1.09}, "phonon_energy_meV": {"HSE06": 32, "DD-r²SCAN": 33, "HISS": 34, "r²SCAN": 32}, "Huang_Rhys_factor": {"HSE06": 35.0, "DD-r²SCAN": 38.0, "HISS": 43.0, "r²SCAN": 29.0}}, {"charge": -2, "net_spin_μB": 0, "structure_in_HSE06": "One Al lies on a 7-fold site of Hf, with 6 O at 1.89 to 2.13 Å. One Sc lies on a 7-fold site of Hf, with 7 O at 2.04 to 2.47 Å. Those two atoms are 3.70 Å apart.", "relaxation_energy_eV": {"HSE06": 1.64, "DD-r²SCAN": 1.62, "HISS": 1.69, "r²SCAN": 1.41}, "phonon_energy_meV": {"HSE06": 38, "DD-r²SCAN": 37, "HISS": 37, "r²SCAN": 39}, "Huang_Rhys_factor": {"HSE06": 39.0, "DD-r²SCAN": 40.0, "HISS": 41.0, "r²SCAN": 32.0}}], "electron_capture": {"reaction": "Al_Hf–Sc_Hf(-1) + e⁻ → Al_Hf–Sc_Hf(-2)", "centre": "repulsive", "energy_released_eV": {"HSE06": 4.28, "DD-r²SCAN": 4.57, "HISS": 4.58, "r²SCAN": 3.81}, "Marcus's_barrier_eV": {"HSE06": 1.35, "DD-r²SCAN": 1.52, "HISS": 1.29, "r²SCAN": 1.3}, "emitted_light_eV": {"HSE06": 2.64, "DD-r²SCAN": 2.94, "HISS": 2.9, "r²SCAN": 2.39}, "its_width_at_0_K_eV": {"HSE06": 0.63, "DD-r²SCAN": 0.61, "HISS": 0.61, "r²SCAN": 0.61}, "absorbed_light_that_frees_the_carrier_eV": {"HSE06": 5.58, "DD-r²SCAN": 5.99, "HISS": 6.21}, "direct_multiphonon_cross_section_at_300_K_cm²": {"HSE06": "under 1e-24", "DD-r²SCAN": "under 1e-24", "HISS": "under 1e-24", "r²SCAN": "under 1e-24"}, "in_HSE06": {"coupling_eV_per_u½Å": 0.0077, "coupling_taken_at": "Al_Hf–Sc_Hf(-2)", "Sommerfeld_factor_at_300_K": 0.015}}, "hole_capture": {"reaction": "Al_Hf–Sc_Hf(-2) + h⁺ → Al_Hf–Sc_Hf(-1)", "centre": "attractive", "energy_released_eV": {"HSE06": 1.34, "DD-r²SCAN": 1.76, "HISS": 1.91, "r²SCAN": 0.66}, "barrier_rests_on_an_extended_curve_in": "DD-r²SCAN, HISS and r²SCAN", "barrier_on_the_curves_eV": {"HSE06": 0.0, "DD-r²SCAN": 0.03, "HISS": 0.02, "r²SCAN": 0.05}, "Marcus's_barrier_eV": {"HSE06": 0.0, "DD-r²SCAN": 0.01, "HISS": 0.01, "r²SCAN": 0.07}, "emitted_light_eV": {"DD-r²SCAN": 0.34, "HISS": 0.28}, "absorbed_light_that_frees_the_carrier_eV": {"HSE06": 2.98, "DD-r²SCAN": 3.39, "HISS": 3.6, "r²SCAN": 2.07}, "doubts_on_the_cross_section": "A value over 1.7e-14 cm² passes what s-wave scattering allows at 300 K, so it only shows that the capture is very fast.", "direct_multiphonon_cross_section_at_300_K_cm²": {"HSE06": 1.3e-12, "DD-r²SCAN": 5.7e-13, "HISS": 7.9e-13, "r²SCAN": 1.6e-13}, "its_range_among_the_hybrids_in_decades": 0.4, "in_HSE06": {"coupling_eV_per_u½Å": 0.047, "coupling_taken_at": "Al_Hf–Sc_Hf(-1)", "Sommerfeld_factor_at_300_K": 18.0, "coefficient_at_300_K_cm³_per_s": 9.9e-06, "cross_section_cm²": {"150 K": 2.9e-12, "450 K": 8e-13}, "its_activation_energy_near_300_K_eV": -0.03}}, "agreement_between_methods": {"the_level_lies": {"in the gap's lower half": "HSE06, DD-r²SCAN, HISS and r²SCAN"}, "the_lower_barrier_on_the_curves_is": {"the hole's": "HSE06, DD-r²SCAN, HISS and r²SCAN"}, "the_electron's_capture_is": {"inverted": "HSE06, DD-r²SCAN, HISS and r²SCAN"}, "the_hole's_capture_is": {"inverted": "HSE06, DD-r²SCAN and HISS", "not inverted": "r²SCAN"}, "range_of_λ_among_the_hybrids_as_percent_of_its_mean": 12}, "atoms_in_HSE06": {"orbital_that_takes_the_carrier": "By Löwdin's projections at x = 0.5 and one k-point, which can make like atoms differ, it has 64% on O1 (mostly p) and 16% on O5 (mostly p), and 2% on the half of the atoms that is furthest from the defect.", "bonds_and_near_distances_that_change_most_Å_from_-1_to_-2": ["O1–Sc1 2.574 → 2.211", "O1–O5 2.34 → 2.61", "Zr1–O1 2.327 → 2.087", "O13–Zr1 2.245 → 2.447", "O4–Al1 1.946 → 2.133", "O12–Sc1 2.341 → 2.472", "O8–Sc1 2.062 → 2.173"], "columns": "atom | place at x = 0, in Å from the defect's middle | move to x = 1, in Å | moments at x = 0 and 1, in μB | Bader charges likewise", "nearest_atoms": ["Al1 | 1.46 -1.38 0.07 | -0.07 0.17 -0.10 | 0.01 0.00 | 2.59 2.58", "Sc1 | -1.46 1.38 -0.07 | 0.11 -0.10 -0.04 | 0.01 0.00 | 2.18 2.18", "O1 | 0.55 -0.01 -0.89 | -0.17 0.15 0.00 | 0.73 0.00 | -0.98 -1.48", "O2 | 1.76 -0.34 1.66 | 0.01 0.03 -0.05 | 0.00 0.00 | -1.45 -1.46", "O3 | -0.01 -2.31 0.94 | -0.03 0.04 -0.01 | 0.00 0.00 | -1.47 -1.46", "O4 | 2.53 -2.63 1.11 | -0.01 0.01 -0.01 | 0.00 0.00 | -1.45 -1.42", "O5 | 2.87 -0.29 -0.82 | 0.09 -0.01 -0.03 | 0.17 0.00 | -1.36 -1.45", "O6 | 2.17 -2.61 -1.35 | -0.04 0.06 -0.02 | 0.00 0.00 | -1.46 -1.46", "O7 | -2.23 -0.32 -0.90 | -0.11 -0.01 -0.01 | 0.04 0.00 | -1.37 -1.38", "O8 | -2.82 2.38 1.11 | 0.02 -0.02 -0.02 | 0.00 0.00 | -1.38 -1.39", "O9 | -0.87 0.38 1.70 | 0.00 0.00 0.03 | 0.00 0.00 | -1.35 -1.35", "O10 | -0.34 2.60 -1.42 | -0.01 0.07 0.02 | 0.00 0.00 | -1.41 -1.40", "O12 | -3.05 2.41 -1.45 | -0.01 0.01 -0.03 | 0.00 0.00 | -1.38 -1.38", "Zr1 | 0.92 1.36 -2.74 | -0.05 -0.10 0.15 | 0.00 0.00 | 2.74 2.73", "O13 | 2.49 2.38 -3.98 | 0.04 0.02 -0.01 | 0.00 0.00 | -1.39 -1.39"]}, "curves_in_HSE06": {"columns": "x | Q in u½Å | the cell's energy in eV above its own minimum, of Al_Hf–Sc_Hf(-1) | of Al_Hf–Sc_Hf(-2). Brackets mark a point that the curve leaves out, as one charge's electrons are changing their state there or before it, and a dash one that wasn't obtained.", "points": ["-1.40 | -4.25 | 2.623 | 7.294", "-1.05 | -3.19 | 1.418 | 5.380", "-0.71 | -2.14 | 0.614 | 3.764", "-0.35 | -1.07 | 0.149 | 2.416", "0.00 | 0.00 | 0.000 | 1.358", "0.25 | 0.76 | 0.070 | 0.785", "0.50 | 1.52 | 0.276 | 0.361", "0.75 | 2.27 | 0.603 | 0.094", "1.00 | 3.03 | 1.007 | 0.000", "1.31 | 3.97 | (1.333) | 0.159", "1.59 | 4.82 | – | 0.626", "1.86 | 5.65 | – | 1.431", "2.13 | 6.45 | – | 2.638"]}, "host_crystal": {"primitive_cell_Å": ["0.0000 5.0511 0.0000", "-0.0077 0.0000 5.0781", "5.2654 0.0000 -0.0080"], "supercell_matrix": [[-2, 1, -1], [1, -2, -1], [-1, -2, 1]], "nearest_image_Å": 12.5, "means_over_directions_in_r²SCAN": {"optical_permittivity": 4.88, "static_permittivity": 23.6, "mean_longitudinal_optical_phonon_meV": 83}, "masses_of_one_band_and_valley_in_HSE06": {"electron": {"density_of_states": 1.8, "harmonic_mean": 1.8}, "hole": {"density_of_states": 2.5, "harmonic_mean": 1.7}}}, "notes_on_the_results": {"notes_with_values_in_HSE06_unless_they_name_another_method": ["Al_Hf–Sc_Hf(-1) is never the lowest charge (a negative U), by at least 0.26 eV: 0 and -2 are equal at 1.60 eV from the valence band's edge.", "In the search for starts this pair at -2 lay above its separated parts at every Fermi level, so there it isn't bound, and would last only while they can't move."]}, "run_times": ["HSE06 relaxation and search for lower electronic states in our DFT code, 3 runs (144 atoms): 29 to 36 s each on one H100.", "HSE06 in our DFT code: both charges' relaxations, the points of both curves, and the searches for lower electronic states (144 atoms): 252 s on one H100.", "HSE06 relaxation of the perfect supercell, and band edges in the primitive cell, in our DFT code (144 atoms): 24 s on one H200.", "HSE06 electron–phonon couplings with the band edges in our DFT code (144 atoms): 153 s on one H100.", "DD-r²SCAN in our DFT code: both charges' relaxations, the points of both curves, and the searches for lower electronic states (144 atoms): 264 s on one H100.", "DD-r²SCAN relaxation of the perfect supercell, and band edges in the primitive cell, in our DFT code (144 atoms): 24 s on one H200.", "HISS in our DFT code: both charges' relaxations, the points of both curves, and the searches for lower electronic states (144 atoms): 294 s on one H100.", "HISS relaxation of the perfect supercell, and band edges in the primitive cell, in our DFT code (144 atoms): 34 s on one H200.", "r²SCAN in our DFT code: both charges' relaxations, the points of both curves, and the searches for lower electronic states (144 atoms): 796 s on 32 vCPUs (Intel Xeon 6975P-C).", "r²SCAN relaxation of the perfect supercell, and band edges in the primitive cell, in our DFT code (144 atoms): 17 s on 32 vCPUs (AMD EPYC)."]}